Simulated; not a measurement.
{"formula": "C11H12O3", "space_group": "P2_1", "property": "orbital make-up of the electronic states", "method": {"name": "r²SCAN+rVV10, with Löwdin's projections of the states", "program": "our DFT code", "known_error": "In our tests on 61 crystals, our DFT code and VASP agreed within 0.05 eV on a centre and 1 point on a share nine times in ten, but another choice of orbitals often changes a share by 10 to 60% of itself, and typically moves a centre by 0.1 eV, or by 0.3 for an early metal's d and 0.7 for a metal's p."}, "notes": ["Our DFT code projects the states on free atoms' orbitals, made orthogonal by Löwdin's method, and our own script averages over energy, so counts and shares are approximate.", "A shell's centre is the mean energy of the middle 80% of its filled states, over all its element's atoms, and its marks are the means around their 10% and 90% points. Its count includes its share of the bonds, so a formally empty shell has one too.", "What a shell has below the lowest energy that is counted, as in the 2s bands of N, O and F, is left out, so its count can be short.", "Energies are from the valence-band top, and states are counted down to −12 eV. A shell may have gaps between its marks, so its centre is a mean and needn't be a level. Weight in a distant band can pull a mark far out, and the centre too.", "The shares of the highest filled and the lowest empty state are means over any states that are degenerate with them. Those within 0.3 eV can differ, since a flatter band nearby can outweigh that state.", "The rest of the states lies in shells that aren't named, such as most elements' outer s, or in no orbital, as between the atoms.", "The remaining notes are on the crystal's structure and ground state.", "In a crystal of molecules, the gap in r²SCAN+rVV10 was typically 35 to 45% narrower than by G₀W₀ in our tests."], "values": {"filled_shells": {"C 2p": {"electrons_per_atom": 2.7, "centre_eV": -4.55, "lower_mark_eV": -8.9, "upper_mark_eV": -1.4}, "H 1s": {"electrons_per_atom": 0.7, "centre_eV": -4.95, "lower_mark_eV": -9.6, "upper_mark_eV": -2.0}, "O 2p": {"electrons_per_atom": 4.5, "centre_eV": -3.72, "lower_mark_eV": -7.6, "upper_mark_eV": -0.5}}, "shares_within_0.3_eV_of_the_valence_band_top_percent": {"O 2p": 62, "C 2p": 33, "H 1s": 2, "the rest": 3}, "shares_within_0.3_eV_of_the_conduction_band_bottom_percent": {"C 2p": 59, "O 2p": 28, "H 1s": 6, "the rest": 7}, "shares_of_the_highest_filled_state_percent": {"O 2p": 61, "C 2p": 34, "H 1s": 2, "the rest": 3}, "shares_of_the_lowest_empty_state_percent": {"C 2p": 60, "O 2p": 27, "H 1s": 5, "the rest": 8}}, "structure": {"cell": {"a": 6.765, "b": 7.692, "c": 8.489, "beta": 92.93}, "sites": [["C", "2a", 0.0095, 0, 0.2415], ["C", "2a", 0.0176, 0.265, 0.3991], ["C", "2a", 0.1128, 0.643, 0.7046], ["C", "2a", 0.1496, 0.4859, 0.2573], ["C", "2a", 0.1832, 0.0441, 0.1377], ["C", "2a", 0.2177, 0.2298, 0.0834], ["C", "2a", 0.2206, 0.0244, 0.3094], ["C", "2a", 0.2328, 0.2095, 0.3765], ["C", "2a", 0.2804, 0.3305, 0.2386], ["C", "2a", 0.3665, 0.2289, 0.524], ["C", "2a", 0.3763, 0.2375, 0.9629], ["H", "2a", 0.0262, 0.7558, 0.4791], ["H", "2a", 0.0561, 0.3734, 0.7788], ["H", "2a", 0.0801, 0.2836, 0.03], ["H", "2a", 0.2171, 0.9385, 0.0589], ["H", "2a", 0.3025, 0.9179, 0.364], ["H", "2a", 0.3204, 0.1387, 0.6141], ["H", "2a", 0.3321, 0.1582, 0.8604], ["H", "2a", 0.3601, 0.3607, 0.5718], ["H", "2a", 0.3984, 0.3705, 0.9223], ["H", "2a", 0.4356, 0.3683, 0.2383], ["H", "2a", 0.5193, 0.2006, 0.4975], ["H", "2a", 0.517, 0.1879, 0.0132], ["O", "2a", -0.0028, 0.4436, 0.35], ["O", "2a", 0.1607, 0.6294, 0.2016], ["O", "2a", 0.2903, 0.6617, 0.7284]], "relaxed_in": "r²SCAN+rVV10", "starting_structure": "a measured one from the Crystallography Open Database"}, "ground_state": {"method": "r²SCAN+rVV10", "program": "our DFT code", "energy_above_hull_meV_per_atom": 202, "magnetic_order": "none"}, "run_times": {"this_property": ["Our DFT code, r²SCAN+rVV10 single point with density of states (52 atoms, 48 k-points, 448-point k-mesh for the density of states): 2.0 min on 16 vCPUs (AMD EPYC)."]}}